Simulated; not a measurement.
{"formula": "Ba2PbZrO6", "space_group": "Fm-3m", "property": "electric field gradients and quadrupole couplings", "method": {"name": "r²SCAN", "program": "dft", "known_error": "In our tests on 74 crystals, 83 quadrupole couplings of various elements lay typically 10% from the measured ones, and within 25% four times in five, though small ones can be far off."}, "notes": ["The gradients are for atoms at rest. Vzz is the tensor's principal value of largest size. A coupling is the size of eQVzz/h, for the isotope's tabulated quadrupole moment Q (Stone, IAEA, INDC(NDS)-0833, 2021).", "Spin–orbit coupling is left out, which can move the gradients at and beside Pb. In our tests it moved some heavy elements' by next to nothing, and Bi's in Bi₂Se₃ by over half.", "The remaining notes are on the crystal's structure and ground state.", "The gap in r²SCAN is typically 20 to 30% too narrow, by our tests."], "values": {"sites": {"Ba": {"Vzz_1e21_V_per_m2": 0.0}, "Pb": {"Vzz_1e21_V_per_m2": 0.0}, "Zr": {"Vzz_1e21_V_per_m2": 0.0}, "O": {"Vzz_1e21_V_per_m2": 5.97, "asymmetry": 0.0, "Vzz_axis": "along ⟨100⟩ (along its bonds to Pb and Zr)", "isotope": "17O", "quadrupole_coupling_size_MHz": 3.69, "highest_NQR_line_MHz": 1.11}}}, "structure": {"cell": {"a": 8.483}, "sites": [["Ba", "8c", 0.25, 0.25, 0.25], ["Pb", "4a", 0, 0, 0], ["Zr", "4b", 0.5, 0.5, 0.5], ["O", "24e", 0.2544, 0, 0]], "relaxed_in": "r²SCAN", "starting_structure": "a calculated one from the Alexandria database"}, "ground_state": {"method": "r²SCAN", "program": "dft", "energy_above_hull_meV_per_atom": 0, "magnetic_order": "none"}, "notes_on_the_results": {"notes": ["Among the atoms of O, Vzz lies along 3 different directions.", "By Löwdin's projections, O's p orbital along the axis of Vzz holds 1.55 electrons, and the two across it 1.73 each on average. These counts move charge from anions to cations, so they compare only between sites with like neighbours, and to about 0.03 electron. In our tests an imbalance of under 0.2 electron followed the gradient poorly."]}, "run_times": {"this_property": ["r²SCAN single point with electric field gradients (10 atoms, 7×7×7 k-mesh): 10 s on 4 vCPUs (Intel Xeon).", "r²SCAN single point (10 atoms, 7×7×7 k-mesh): 14 s on 4 vCPUs (Intel Xeon).", "Together these used 96 vCPU-seconds."]}}